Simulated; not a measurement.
{"formula": "HfNi5", "space_group": "F-43m", "property": "optical response and colour of a metal", "method": {"name": "r²SCAN", "program": "dft", "known_error": "In our tests on 21 metals, its reflectance near 633 nm missed the measured one by 4 percentage points in the median, but by 19 to 28 in copper, TiN and AuAl₂, and in an earlier test by 38 in VN."}, "notes": ["The spectrum is that of independent particles, without local fields or spin–orbit coupling. The free electrons' damping isn't calculated, but taken as 0.1 eV. The transitions between bands are smeared by 0.1 eV, and their lifetimes, which would smooth peaks and dips, are left out.", "A reflectance is a flat surface's at normal incidence, and the colour is that of its mirror reflection in daylight. They and ε are means over polarisations. The film is free-standing and has that mean ε, and the sunlight is AM1.5G. The sphere is far smaller than the wavelength, and a value for a range is a mean over photon energy.", "These are the figures of the magnetic order that is given, and can change much with that order. The plasma energy and colour can be far off if the moments are false.", "The lowest plasmon is taken as the first energy at which ε₁ rises through zero with an ε₂ under 2, or under 5 if that zero is sharp. The strongest peak of energy loss can lie far higher. Over 8 eV ε₁ often grazes zero, so the plasmon can be many eV wide, and another zero could have counted. Its energy hasn't been tested against measurement.", "The remaining notes are on the crystal's structure and ground state.", "r²SCAN can give a metal moments that are too large, or that the real one lacks, and can choose the wrong order."], "caution": "The crystal's structure or ground state is in some doubt; see the notes after the results.", "structure": {"cell": {"a": 6.618}, "sites": [["Hf", "4a", 0, 0, 0], ["Ni", "4c", 0.25, 0.25, 0.25], ["Ni", "16e", 0.6237, 0.6237, 0.6237]], "relaxed_in": "r²SCAN", "starting_structure": "a calculated one from the Materials Project"}, "values": {"unscreened_plasma_energy_of_free_electrons_eV": 2.87, "lowest_plasmon_eV": 9.68, "interband_onset_eV": null, "reflectance_percent": {"450 nm": 52, "550 nm": 61, "633 nm": 67, "650 nm": 67}, "permittivity_at_633_nm": {"ε1": -11, "ε2": 24}, "interband_ε2": {"0.5 eV": 92, "0.75 eV": 91, "1 eV": 59, "1.25 eV": 47, "1.5 eV": 38, "2 eV": 22, "3 eV": 12, "5 eV": 9.7}, "plasmonic_quality_−ε1/ε2_at_633_nm": 0.49, "colour_CIELAB": {"L*": 83, "a*": 0, "b*": 8, "C*": 8}, "sunlight_absorbed_by_an_opaque_piece_percent": 35, "daylight_through_a_10_nm_film_percent": 23, "absorption_of_a_small_sphere_in_water_um2_per_um3": {"400 to 700 nm": 17, "700 to 1350 nm": 3.4}, "mean_interband_ε2_from_800_to_2500_nm": 64}, "ground_state": {"method": "r²SCAN", "program": "dft", "energy_above_hull_meV_per_atom": 19, "magnetic_order": "ferromagnetic"}, "notes_on_the_results": {"notes": ["The mean ε₁ first rises through zero at 0.28 eV, but with an ε₂ of 151 that is too damped to count as a plasmon. The lowest zero that is sharp, or has little loss, is the plasmon at 9.68 eV.", "The mean ε₂ of the transitions between bands is already over 1 at 0.3 eV, the lowest energy that is looked at, so no onset is given. A clear window, in which it stays under 1 just above the plasmon, is looked for only where the plasmon lies under 5 eV.", "The absorption of a small sphere of it in water has no strong, clear peak between 0.5 and 5 eV, but rises to 51 μm² per μm³ by 5 eV. The sphere's plasmon needs ε₁ near −3.5 and a small ε₂.", "The remaining notes are on the crystal's structure and ground state.", "Learned potentials relaxed some other structures of this formula and put them higher, and DFT didn't calculate them, so one may still be lower."]}, "run_times": {"this_property": ["r²SCAN single point with independent-particle optics (6 atoms, 12×12×12 k-mesh, 54 empty bands, spin-polarised): 5.3 min on 4 vCPUs (AMD EPYC)."]}}